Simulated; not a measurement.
{"formula": "CdGeAsP", "space_group": "Cc", "property": "band gap", "method": {"name": "HSE06, without phonons or spin–orbit coupling, but for the values that name the coupling", "program": "dft", "known_error": "In our tests on 150 semiconductors to which it gave 1 to 4 eV, HSE06 missed the measured gap by 0.3 eV on average, and was up to about 1 eV too narrow in ionic ones."}, "structure": {"cell": {"a": 8.302, "b": 8.304, "c": 6.871, "beta": 126.49}, "sites": [["Cd", "4a", 0, 0.1343, 0], ["Ge", "4a", 0.0128, 0.3795, 0.5005], ["As", "4a", 0.1481, 0.1378, 0.7493], ["P", "4a", 0.1182, 0.3931, 0.2513]], "relaxed_in": "r²SCAN", "starting_structure": "a calculated one from the Open Quantum Materials Database"}, "values": {"band_gap_eV": 1.03, "gap_type": "direct", "valence_top_at": "Γ", "conduction_bottom_at": "Γ", "least_direct_gap_eV": 1.03, "band_gap_with_spin_orbit_eV": 1.01}, "ground_state": {"method": "r²SCAN", "program": "dft", "energy_above_hull_meV_per_atom": 3, "band_gap_eV": 0.65, "magnetic_order": "none"}, "notes_on_the_results": {"notes": ["The gap with spin–orbit coupling is HSE06's, less the 0.02 eV that the coupling takes from the gap in r²SCAN on this structure."]}, "run_times": {"this_property": ["HSE06 single point with band energies (8 atoms, 75 k-points, bands at 3 k-points): 33 s on 16 vCPUs (AMD EPYC).", "r²SCAN+SOC single point with band energies (8 atoms, 75 k-points, with a search for the band edges over many further k-points): 38 s on 16 vCPUs (AMD EPYC).", "Together these used 19 vCPU-minutes.", "Of these, the runs added for a study of the band edges with spin–orbit coupling (methods run: r²SCAN+SOC) used 10 vCPU-minutes.", "A calculation may also rest on runs that weren't added for it."]}}